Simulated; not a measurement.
{"formula": "C12H15NO6", "space_group": "P2_1", "property": "spin–orbit splittings at the band edges", "method": {"name": "r²SCAN with spin–orbit coupling", "program": "dft", "known_error": "In our tests on 11 semiconductors with no atom heavier than tellurium, r²SCAN's split-off energies were typically 5% under the measured ones (in Carrier and Wei, arXiv:cond-mat/0403409), while its gaps are usually too narrow, and its spin splittings have had only one test against measurement (Sakano et al., arXiv:1205.3005)."}, "notes": ["The bands, and so the gap, were made self-consistent with spin–orbit coupling, with no atom moved.", "Coordinates of k are in the reciprocal axes of the conventional cell.", "The remaining notes are on the crystal's structure and ground state.", "In a crystal of molecules, the gap in r²SCAN+rVV10 was typically 35 to 45% narrower than by G₀W₀ in our tests."], "structure": {"cell": {"a": 8.376, "b": 8.913, "c": 8.944, "beta": 114.55}, "sites": [["C", "2a", -0.0087, 0, 0.2712], ["C", "2a", 0.0116, 0.7425, 0.5875], ["C", "2a", 0.1076, 0.6112, 0.2604], ["C", "2a", 0.1084, 0.6125, 0.6832], ["C", "2a", 0.148, 0.3806, 0.1519], ["C", "2a", 0.1622, 0.2538, 0.464], ["C", "2a", 0.1646, 0.0125, 0.3207], ["C", "2a", 0.2694, 0.1396, 0.4239], ["C", "2a", 0.2852, 0.2612, 0.1689], ["C", "2a", 0.3855, 0.2102, 0.3472], ["C", "2a", 0.4161, 0.2735, 0.9709], ["C", "2a", 0.4328, 0.8258, 0.0639], ["H", "2a", -0.0054, 0.5634, 0.2737], ["H", "2a", 0.0819, 0.4051, 0.8006], ["H", "2a", 0.0634, 0.6782, 0.1484], ["H", "2a", 0.0881, 0.8262, 0.5581], ["H", "2a", 0.1865, 0.6778, 0.3676], ["H", "2a", 0.235, 0.3467, 0.5411], ["H", "2a", 0.2166, 0.168, 0.0891], ["H", "2a", 0.2386, 0.9284, 0.288], ["H", "2a", 0.3126, 0.0879, 0.7422], ["H", "2a", 0.3284, 0.8782, 0.9587], ["H", "2a", 0.38, 0.7302, 0.105], ["H", "2a", 0.4562, 0.3055, 0.4226], ["H", "2a", 0.4842, 0.9069, 0.1645], ["H", "2a", 0.4821, 0.1265, 0.3502], ["H", "2a", 0.5134, 0.3819, 0.1922], ["O", "2a", -0.0057, 0.3736, 0.0589], ["O", "2a", 0.2225, 0.4935, 0.2547], ["O", "2a", 0.2664, 0.5963, 0.72], ["O", "2a", 0.2974, 0.1929, 0.8725], ["O", "2a", 0.3149, 0.0061, 0.6644], ["O", "2a", 0.4025, 0.0809, 0.5758], ["N", "2a", 0.4114, 0.3197, 0.1113]], "relaxed_in": "r²SCAN+rVV10", "starting_structure": "a measured one from the Crystallography Open Database"}, "values": {"r²SCAN_gap_without_the_coupling_eV": 2.92, "r²SCAN_gap_with_the_coupling_eV": 2.93, "valence_top_at": "zone-boundary point k = (0, 0, 0.5)", "conduction_bottom_at": "zone-boundary point k = (0.5, 0, 0)", "valence_spin_splitting_meV": 0, "valence_spin_splitting_coefficient_α_eV_Å": "under 0.05", "conduction_spin_splitting_meV": 0, "conduction_spin_splitting_coefficient_α_eV_Å": "under 0.05"}, "ground_state": {"method": "r²SCAN+rVV10", "program": "dft", "energy_above_hull_meV_per_atom": 304, "magnetic_order": "none"}, "notes_on_the_results": {"notes": ["Without the coupling, neither edge is a threefold level that lies clear of the other bands, so no split-off energy is given.", "Spins at the valence edge: the band's two branches lie within 1 meV of each other. Near the zone-boundary point k = (0, 0, 0.5) they have no splitting that is linear in k, or one with a coefficient under 0.05 eV Å.", "Spins at the conduction edge: the band's two branches lie within 1 meV of each other. Near the zone-boundary point k = (0.5, 0, 0) they have no splitting that is linear in k, or one with a coefficient under 0.05 eV Å."]}, "run_times": {"this_property": ["r²SCAN single point, 2 runs (68 atoms): 12 s (16 k-points) and 14 s (72 k-points) on 16 vCPUs.", "r²SCAN single point with band energies, 2 runs (68 atoms, 16 k-points): 32 s (bands at 33 k-points) and 47 s (bands at 70 k-points) on 16 vCPUs (Intel Xeon).", "r²SCAN+SOC single point with band energies (68 atoms, 16 k-points, with a search for the band edges over many further k-points): 3.2 min on 16 vCPUs (Intel Xeon).", "Together these used 79 vCPU-minutes."]}}